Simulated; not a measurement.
{"formula": "YbTe", "space_group": "Fm-3m", "property": "the optical frequencies, with the atoms that move in each", "method": {"name": "lattice dynamics at Γ, starting from the crystal as relaxed in B3LYP", "program": "our DFT code", "run_in": "B3LYP", "as_run": ["Our DFT code calculated the vibrations at Γ by perturbation theory in B3LYP, for the relaxed crystal."], "in_general": "The harmonic frequencies at the zone centre of the primitive cell are calculated in the ground state's own method and magnetic order, for a metal or an insulator. They leave out the longitudinal shift, anharmonicity and the rest of the zone, so they can't show that a crystal is stable. Against 15 or more crystals' measurements, r²SCAN's and HSE06's highest frequency was typically 2 or 3% off, more if soft. Our DFT code gives the force constants, or VASP the forces on displaced atoms, from which our own scripts take them. The scripts impose the crystal's symmetry and the acoustic sum rule, and find the modes."}, "notes": ["Our DFT code calculated the vibrations at Γ by perturbation theory in B3LYP, for the relaxed crystal."], "values": {"lowest_optical_vibration_at_Γ_in_cm⁻¹": 92, "highest_vibration_at_Γ_without_the_longitudinal_shift_in_cm⁻¹": 92}, "structure": {"cell": {"a": 6.497}, "sites": [["Yb", "4a", 0, 0, 0], ["Te", "4b", 0.5, 0.5, 0.5]], "relaxed_in": "B3LYP", "starting_structure": "a measured one from the Crystallography Open Database"}, "notes_on_the_results": {"notes": ["Optical vibrations at Γ in cm⁻¹: 92 (×3). Its kinetic energy is 58% Te and 42% Yb.", "Each element's frequency in cm⁻¹, if one of its atoms moved in every primitive cell, all in step, with the other atoms held, as a root mean square over sites and directions: Yb 60 and Te 70. The root mean square of all the frequencies at Γ, with the three acoustic ones as zero, is 65 cm⁻¹."]}, "run_times": {"this_calculation": ["Our DFT code, B3LYP DFPT Γ-point phonons with their ground state (2 atoms, 8×8×8 k-mesh): 1.9 min on 32 vCPUs (AMD EPYC)."]}}